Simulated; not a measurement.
{"formula": "Rb2BiF7", "space_group": "C2/c", "property": "band gap", "method": {"name": "HSE06, without phonons or spin–orbit coupling, but for the values that name the coupling", "program": "dft"}, "notes": ["The change that spin–orbit coupling makes to the gap is from HSE06 made self-consistent with it.", "Coordinates of k are in the reciprocal axes of the conventional cell."], "structure": {"cell": {"a": 13.562, "b": 6.919, "c": 8.72, "beta": 125.81}, "sites": [["Rb", "8f", 0.1715, 0.0079, 0.1166], ["Bi", "4e", 0, 0.4424, 0.25], ["F", "4e", 0, 0.1355, 0.25], ["F", "8f", 0.076, 0.3647, 0.1127], ["F", "8f", 0.1074, 0.3187, 0.7992], ["F", "8f", 0.1649, 0.3745, 0.4966]], "relaxed_in": "r²SCAN", "starting_structure": "a guess, made by putting other elements into another crystal's structure, and relaxing or resizing it with learned potentials"}, "values": {"band_gap_eV": 4.31, "gap_type": "direct", "valence_top_at": "Γ", "conduction_bottom_at": "Γ", "least_direct_gap_eV": 4.31, "band_gap_with_spin_orbit_eV": 4.35, "least_direct_gap_with_spin_orbit_eV": 4.35}, "ground_state": {"method": "r²SCAN", "program": "dft", "energy_above_hull_meV_per_atom": 0, "band_gap_eV": 2.9, "band_gap_with_spin_orbit_eV": 2.94, "magnetic_order": "none"}, "notes_on_the_results": {"notes": ["The valence bands are as high at a point near k = (0, 0.67, 0), to within 0.01 eV."], "on_the_method": {"known_error": "In our tests on ten ionic halides to which it gave 4 to 6 eV, HSE06 was 1.1 to 2.6 eV narrower than the measured band gap."}}, "run_times": {"this_property": ["HSE06 single point with band energies, 2 runs (20 atoms): 11 s (30 k-points, bands at 5 k-points) and 19 s (16 k-points, bands at 1 k-point) on 16 vCPUs.", "HSE06+SOC single point with band energies (20 atoms, 16 k-points, bands at 1 k-point): 66 s on 32 vCPUs (Intel Xeon).", "Together these used 43 vCPU-minutes."]}}